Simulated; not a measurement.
{"step": "Mo(NH3)F5* → Mo(NH3)F4* + F*", "face": "β-Mo₂N(001)", "about": "Part of a network of reactions for the thermal atomic layer deposition of Mo2N on itself. The slab was cut from the crystal at rev-vdW-DF2's lattice (a = 4.244, c = 7.987 Å), and is 10.3 Å thick, with its lowest 67% of atoms held and Mo and N outermost. In rev-vdW-DF2 it had the lowest surface energy of 12 endings with the film's own formula, of 8 low-index faces that aren't polar, each in its smallest cell. In rev-vdW-DF2's tests of this slab with Cl, CO and an adatom, a finer k-mesh than the energies' moved an energy of adsorption by up to 0.03 eV (1.3%), a wider cell (where the site was the same) by 0.01 eV (0.4%), and more held layers by 0.01 eV (0.6%), where the percentages are of those energies' mean size. In rev-vdW-DF2 3.5% of the bulk crystal's phonon modes are imaginary, down to 125i cm⁻¹, so it may distort, though this slab didn't. By that functional's static energies this ending would take up more N wherever the film is stable, so a lone fragment here binds to a face that would probably be partly covered. Vibrations are taken on a rigid slab, so by the reduced mass the stretch of a bond to one of its N, other than H's, can be a quarter or more too low. The film is taken to be this form of the crystal, though it may grow in another, or be amorphous.", "method": "Plane-wave PAW DFT in our DFT code. rev-vdW-DF2 made the structures and vibrations, from starts that learned potentials proposed, and r²SCAN+rVV10, optB88-vdW and RPBE are single points on those structures. optB88-vdW is close kin to rev-vdW-DF2, so their agreement shows little, and RPBE has no dispersion, so it binds large fragments too weakly. A star marks what is adsorbed. Each fragment is alone in its cell on a clean face, where a film that grows is crowded and rough. Energies are electronic, with no zero-point energy unless they say so. The slab is Mo72N36, with its lowest 72 atoms held, in a cell of 1.08 nm² by 27.5 Å, with a dipole correction. Its k-mesh is 2×2 shifted for structures and 3×3 shifted for energies, which are extrapolated from a Gaussian smearing of 0.2 eV. Each energy had a search for lower electronic states. rev-vdW-DF2's also tested for a magnet, and the other methods have spin only where it found one. Wavenumbers are with the slab held still, so by the reduced mass the stretch of a bond to one of its atoms is too low, by up to about half where that atom is much the lighter. Reactants and products are each at their lowest found, and apart, from runs that aren't among those timed here. Atoms count as bonded within 1.22 times the sum of their covalent radii plus 0.1 Å, and hollows of different stacking aren't told apart.", "search": "The learned potential PET-MAD began 18 scans and 40 guesses with the bonds half made, and refined the lowest, which it also tried at 24 other places. Another learned potential climbed from 32 copies of the lowest tops. DFT tried 4 of the lowest paths, and a lower one may exist. Moves between sites and conformers are taken to be faster than the step. One calculator jumped between all these structures, which is the likely cause of any warning on its trajectory's energy.", "known_errors": ["Against 15 barriers of small molecules on Ru, Rh, Ir and NiAl, derived from measurements (three are those of functionals that match molecular beams, one of them RPBE), the mean absolute error was 0.41 eV (46% of the mean size) in rev-vdW-DF2, 0.50 (55%) in r²SCAN+rVV10, 0.35 (39%) in optB88-vdW and 0.16 (18%) in RPBE. On average rev-vdW-DF2 put the 7 from the gas 0.56 eV (77%) too low, the 5 splittings on the surface 0.29 eV (31%) too low and the 3 recombinations 0.28 eV (22%) too high. In rev-vdW-DF2, 29 differences between them of over 0.2 eV (0.87 on average) were 58% off, and 86% had the right sign. So rev-vdW-DF2 missed our pass mark (0.2 eV and 25%, with differences under 50% off and 85% right in sign). RPBE met it. Trends between faces are barely tested. No measured case had a halogen, a precursor or a large ligand, or was on Mo or a silicide.", "In all 26 whole reactions that were checked against tabulated enthalpies (of metal halides, carbonyls and RuO₄), all four methods put the way from the gaseous precursor to the film too far uphill, by a mean 1.6 to 1.9 eV a molecule (47% to 57% of the mean size). Their spread doesn't show this error, and how it's shared among the steps is unknown.", "A random 162 steps were searched again on PET-MAD alone, about three times as hard and from another seed. In rev-vdW-DF2 its top was over 0.1 eV lower (about 14% of a typical barrier) in 24, and that much higher in 11. Only 10 of the lower ones were converged saddles that lead to the products, and those were at most 0.5 eV lower.", "As a test of the program alone, VASP made r²SCAN+rVV10 single points on the same structures for 1099 steps of smaller fragments without spin. Its barriers differed from our DFT code's by a mean 0.004 eV (0.6% of their mean size), and by at most 0.03."], "outcome": "The top is a saddle that was converged on DFT's forces, with a negative curvature along its mode. DFT relaxations from its two sides gave the structures before and after it. Those could stop at 0.05 eV/Å, so either may be a shelf and no true minimum.", "top_above_the_reactants_eV": {"rev-vdW-DF2": 0.23, "r²SCAN+rVV10": -0.06, "optB88-vdW": 0.19, "RPBE": 0.02, "range": "0.29 eV, 232% of their mean size (0.29 eV without RPBE)"}, "reaction_energy_eV": {"rev-vdW-DF2": -1.73, "r²SCAN+rVV10": -2.13, "optB88-vdW": -1.76, "RPBE": -2.0, "range": "0.40 eV, 21% of their mean size (0.40 eV without RPBE)", "signs": "agree"}, "rates": {"about": "By transition-state theory, at kT/h over the highest in free energy of the top and the two sides, with no tunnelling, diffusion or count of equivalent paths. Where two fragments meet, a constant is per site, and is to be multiplied by both coverages. The adsorbate's atoms vibrate harmonically on a rigid slab, with imaginary modes and those under 50 cm⁻¹ raised to that, which understates the entropy of what is loosely bound.", "°C": [200, 300, 400], "forward": {"rev-vdW-DF2_zero_point_change_to_the_top_eV": -0.03, "rev-vdW-DF2_prefactor_over_the_top_at_300_°C_per_s": "1.3e+13", "log10_rate_constant_per_s": {"rev-vdW-DF2": [10.9, 11.4, 11.6], "r²SCAN+rVV10": [13.0, 13.1, 13.1], "optB88-vdW": [11.3, 11.7, 11.9], "RPBE": [13.0, 13.1, 13.1], "range": [2.1, 1.7, 1.5], "range_without_RPBE": [2.1, 1.7, 1.5]}}, "backward": {"rev-vdW-DF2_zero_point_change_to_the_top_eV": 0.02, "rev-vdW-DF2_prefactor_over_the_top_at_300_°C_per_s": "8.6e+11", "log10_rate_constant_per_s": {"rev-vdW-DF2": [-9.2, -5.5, -3.0], "r²SCAN+rVV10": [-11.4, -7.3, -4.4], "optB88-vdW": [-9.1, -5.5, -2.9], "RPBE": [-10.0, -6.1, -3.4], "range": [2.3, 1.8, 1.5], "range_without_RPBE": [2.3, 1.8, 1.5]}}}, "in_rev-vdW-DF2": {"apart": {"Mo(NH3)F5*": "Mo to 4 Mo; F to 1 Mo (×4)", "Mo(NH3)F4*": "Mo to 4 Mo; F to 1 Mo (×4)", "F*": "F to 1 Mo"}, "along_the_path": {"before": {"eV_against_the_top_on_the_structures_mesh": -0.17, "parting_Mo1–F3_Å": 2.11, "bonded": "Mo to 4 Mo; F to 1 Mo (×4)"}, "top": {"eV_against_the_top_on_the_structures_mesh": 0.0, "parting_Mo1–F3_Å": 2.62, "bonded": "Mo to 4 Mo; F to 1 Mo (×4)"}, "after": {"eV_against_the_top_on_the_structures_mesh": -1.47, "parting_Mo1–F3_Å": 4.6, "bonded": "Mo to 4 Mo; F to 1 Mo (×4); N to 1 Mo"}}, "at_the_top": {"bonds_to_the_slab_Å": {"Mo1–Mo(s)": [2.82, 2.94, 2.98, 3.04], "F2–Mo(s)": [2.09], "F3–Mo(s)": [2.01], "F4–Mo(s)": [2.06], "F5–Mo(s)": [2.09]}, "own_bonds_Å": {"Mo1–F2": 2.06, "Mo1–F4": 2.03, "Mo1–F5": 2.09, "Mo1–F6": 1.95, "Mo1–N7": 2.29}, "bader_charge_e": -1.43, "bader_charges_e": {"Mo1": 1.72, "F2": -0.67, "F3": -0.7, "F4": -0.64, "F5": -0.69, "F6": -0.63, "N7": -0.98}, "work_function_eV": {"clean": 4.15, "with_it": 4.55}, "d_band_centre_of_the_bonded_atoms_when_clean_eV": -0.3, "moment_of_the_cell_μB": 1.0, "largest_move_of_a_slab_atom_Å": 0.16, "wavenumbers_cm-1": "167i 56 75 100 143 160 162 191 203 216 239 259 298 320 352 380 408 428 447 455 463 542 665 721 1157 1570 1581 3350 3474 3496", "structure_Å": "Mo1 0.00 0.00 1.85; F2 -1.37 1.54 1.91; F3 1.50 2.14 1.66; F4 -1.51 -1.36 1.76; F5 1.25 -1.68 1.86; F6 -0.51 -0.25 3.72; N7 1.83 0.34 3.17; H8 2.71 0.36 2.64; H9 1.74 1.20 3.70; H10 1.83 -0.46 3.81; Mo(s) -1.53 -1.37 -0.31; Mo(s) 1.42 1.62 -0.28; Mo(s) -1.47 1.52 -0.18; Mo(s) 1.41 -1.32 -0.20"}}, "notes": ["In r²SCAN+rVV10 the top lies below the reactants or the products, so the barrier is only the rise to the higher of those."], "doubts": ["Some of these results are doubtful; see the notes after them."], "notes_on_the_results": {"doubts": ["Mo(NH3)F4* has a moment in r²SCAN+rVV10 that differs from rev-vdW-DF2's by over 2 μB, so that energy may include the slab's own magnetism.", "The top has a moment in r²SCAN+rVV10 that differs from rev-vdW-DF2's by over 2 μB, so that energy may include the slab's own magnetism."]}, "run_times": ["a search for a fragment's poses with the learned potential PET-MAD (118 atoms): 2,645 s on 16 vCPUs (Intel Xeon).", "a search for a step's saddles with the learned potential PET-MAD (118 atoms): 1,076 s on 16 vCPUs (AMD EPYC).", "rev-vdW-DF2 search for a saddle and its ends in our DFT code, with the learned potential PET-MAD choosing the steps, 2 runs (118 atoms): 2,557 to 2,587 s each on 16 vCPUs (AMD EPYC, Intel Xeon).", "rev-vdW-DF2 relaxation of a slab in our DFT code (108 atoms): 56 s on 16 vCPUs (AMD EPYC).", "rev-vdW-DF2 single point on a slab in our DFT code, with a search for lower electronic states, 2 runs (108 atoms): 31 to 1,487 s each on 16 vCPUs (AMD EPYC, Intel Xeon).", "r²SCAN+rVV10 single point on a slab in our DFT code, with a search for lower electronic states (108 atoms): 227 s on 16 vCPUs (AMD EPYC).", "optB88-vdW single point on a slab in our DFT code, with a search for lower electronic states (108 atoms): 95 s on 16 vCPUs (Intel Xeon).", "RPBE single point on a slab in our DFT code, with a search for lower electronic states (108 atoms): 122 s on 16 vCPUs (Intel Xeon).", "searches for saddles and their ends with a learned potential, and not DFT (118 atoms): 29 s on one shared H100.", "rev-vdW-DF2 single point on a slab in our DFT code, with a search for lower electronic states (118 atoms): 359 s on 32 vCPUs (Intel Xeon).", "r²SCAN+rVV10 single point on a slab in our DFT code, with a search for lower electronic states (118 atoms): 750 s on 32 vCPUs (AMD EPYC).", "optB88-vdW single point on a slab in our DFT code, with a search for lower electronic states (118 atoms): 622 s on 32 vCPUs (Intel Xeon).", "RPBE single point on a slab in our DFT code, with a search for lower electronic states (118 atoms): 245 s on 32 vCPUs (AMD EPYC).", "rev-vdW-DF2 force constants of an adsorbate by finite differences in our DFT code, 2 runs (118 atoms): 1,143 to 2,041 s each on 16 vCPUs (AMD EPYC, Intel Xeon)."]}